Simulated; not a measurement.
{"series": "on α-cristobalite SiO₂(101) with 4.9 single silanols per nm²: first CoL₂ binds at O–H and loses L as HL; and in this step H₂O replaces the grafted group's L with OH, releasing HL, helped by one H₂O from the gas, which passes the proton on", "what_changes": "the ligand L", "about": "These values are gathered from the members' own records, and the series may have further members that aren't given here. A pair of members is compared in the methods that have both. The methods disagree on it if two put it in opposite orders, each by more than any stated margin, and it's otherwise too close to tell if one is within that margin. Signs are counted likewise. A percentage is null where the mean size is within the margin. Agreement between methods doesn't show that they're right.", "quantities": [{"quantity": "the barrier from the lowest earlier minimum on the surface to the saddle, in eV", "methods_and_checks": ["Plane-wave PAW DFT on slabs in the DFT code, with no zero-point terms. A learned potential proposed the structures, r²SCAN+rVV10 converged them, and any other method is a single point on those. This sort of step missed our check against measurements. Against 4 measured apparent activation energies, of silanes with silica's OH and of water with Al–CH₃, with zero-point terms added, r²SCAN+rVV10 was off by 0.27 eV on average (31% of their mean size), and too low in 2. On the same structures the error was 0.26 eV (30%) in HSE06-D3(BJ), 0.28 eV (33%) in rev-vdW-DF2, 0.48 eV (56%) in RPBE. Of 5 differences over 0.3 eV between those cases, r²SCAN+rVV10 had the right sign in 3, and was off by 0.45 eV (55%) on average. One reference was measured in supercritical CO₂, and one is our slope through two measured rates. No barrier of a metal precursor, or on a nitride, was checked. As a rough test of energies, one molecule's ligand exchanges in r²SCAN+rVV10 released this share of a whole cycle's measured heat, which includes the film's condensation: 72% for Al₂O₃. RPBE has no dispersion term, so can put a state that dispersion binds, as it does a large adsorbed molecule, far too high. The methods' agreement is therefore also counted without it."], "members": [{"member": "Cp", "note": "Its own record lists a doubt. Its path was built on a form of the surface that lies above the prepared one, by 0.20 eV in r²SCAN+rVV10.", "r²SCAN+rVV10": 1.28, "HSE06-D3(BJ)": 1.98, "rev-vdW-DF2": 0.76, "RPBE": 1.2, "ωB97M-V": 2.03}, {"member": "iPr-amd", "note": "Its own record lists a doubt. Its path was built on a form of the surface that lies above the prepared one, by 0.40 eV in r²SCAN+rVV10.", "r²SCAN+rVV10": 0.26, "HSE06-D3(BJ)": 0.32, "rev-vdW-DF2": 0.2, "RPBE": 0.29, "ωB97M-V": 0.43}], "agreement": {"margin": 0.03, "all methods but RPBE": {"on_each_member's_sign": {"agree": 2, "disagree": 0}, "on_each_pair's_order": {"agree": 1, "disagree": 0}}, "all methods": {"on_each_member's_sign": {"agree": 2, "disagree": 0}, "on_each_pair's_order": {"agree": 1, "disagree": 0}}, "HSE06-D3(BJ) against r²SCAN+rVV10": {"on_each_member's_sign": {"agree": 2, "disagree": 0}, "on_each_pair's_order": {"agree": 1, "disagree": 0}, "mean_difference": 0.38, "mean_absolute_difference_as_percent_of_the_mean_size": 49.4, "mean_absolute_difference_in_changes_between_members_as_percent_of_their_mean_size": 62.7}, "rev-vdW-DF2 against r²SCAN+rVV10": {"on_each_member's_sign": {"agree": 2, "disagree": 0}, "on_each_pair's_order": {"agree": 1, "disagree": 0}, "mean_difference": -0.29, "mean_absolute_difference_as_percent_of_the_mean_size": 37.7, "mean_absolute_difference_in_changes_between_members_as_percent_of_their_mean_size": 45.1}, "ωB97M-V against r²SCAN+rVV10": {"on_each_member's_sign": {"agree": 2, "disagree": 0}, "on_each_pair's_order": {"agree": 1, "disagree": 0}, "mean_difference": 0.46, "mean_absolute_difference_as_percent_of_the_mean_size": 59.7, "mean_absolute_difference_in_changes_between_members_as_percent_of_their_mean_size": 56.9}, "RPBE against r²SCAN+rVV10": {"on_each_member's_sign": {"agree": 2, "disagree": 0}, "on_each_pair's_order": {"agree": 1, "disagree": 0}, "mean_difference": -0.025, "mean_absolute_difference_as_percent_of_the_mean_size": 7.1, "mean_absolute_difference_in_changes_between_members_as_percent_of_their_mean_size": 10.8}}}, {"quantity": "the largest rise on the whole way from the reactants to the products, any desorption included, in eV", "methods_and_checks": ["Plane-wave PAW DFT on slabs in the DFT code, with no zero-point terms. A learned potential proposed the structures, r²SCAN+rVV10 converged them, and any other method is a single point on those. This sort of step missed our check against measurements. Against 4 measured apparent activation energies, of silanes with silica's OH and of water with Al–CH₃, with zero-point terms added, r²SCAN+rVV10 was off by 0.27 eV on average (31% of their mean size), and too low in 2. On the same structures the error was 0.26 eV (30%) in HSE06-D3(BJ), 0.28 eV (33%) in rev-vdW-DF2, 0.48 eV (56%) in RPBE. Of 5 differences over 0.3 eV between those cases, r²SCAN+rVV10 had the right sign in 3, and was off by 0.45 eV (55%) on average. One reference was measured in supercritical CO₂, and one is our slope through two measured rates. No barrier of a metal precursor, or on a nitride, was checked. As a rough test of energies, one molecule's ligand exchanges in r²SCAN+rVV10 released this share of a whole cycle's measured heat, which includes the film's condensation: 72% for Al₂O₃. RPBE has no dispersion term, so can put a state that dispersion binds, as it does a large adsorbed molecule, far too high. The methods' agreement is therefore also counted without it."], "members": [{"member": "Cp", "note": "Its own record lists a doubt. Its path was built on a form of the surface that lies above the prepared one, by 0.20 eV in r²SCAN+rVV10.", "r²SCAN+rVV10": 2.13, "HSE06-D3(BJ)": 2.06, "rev-vdW-DF2": 2.03, "RPBE": 1.2, "ωB97M-V": 2.03}, {"member": "iPr-amd", "note": "Its own record lists a doubt. Its path was built on a form of the surface that lies above the prepared one, by 0.40 eV in r²SCAN+rVV10.", "r²SCAN+rVV10": 2.4, "HSE06-D3(BJ)": 2.35, "rev-vdW-DF2": 2.0, "RPBE": 0.54, "ωB97M-V": 2.44}], "agreement": {"margin": 0.03, "all methods but RPBE": {"on_each_member's_sign": {"agree": 2, "disagree": 0}, "on_each_pair's_order": {"agree": 0, "disagree": 0, "too_close_to_tell": 1}}, "all methods": {"on_each_member's_sign": {"agree": 2, "disagree": 0}, "on_each_pair's_order": {"agree": 0, "disagree": 1}}, "HSE06-D3(BJ) against r²SCAN+rVV10": {"on_each_member's_sign": {"agree": 2, "disagree": 0}, "on_each_pair's_order": {"agree": 1, "disagree": 0}, "mean_difference": -0.06, "mean_absolute_difference_as_percent_of_the_mean_size": 2.6, "mean_absolute_difference_in_changes_between_members_as_percent_of_their_mean_size": 7.4}, "rev-vdW-DF2 against r²SCAN+rVV10": {"on_each_member's_sign": {"agree": 2, "disagree": 0}, "on_each_pair's_order": {"agree": 0, "disagree": 0, "too_close_to_tell": 1}, "mean_difference": -0.25, "mean_absolute_difference_as_percent_of_the_mean_size": 11.0, "mean_absolute_difference_in_changes_between_members_as_percent_of_their_mean_size": 111.1}, "ωB97M-V against r²SCAN+rVV10": {"on_each_member's_sign": {"agree": 2, "disagree": 0}, "on_each_pair's_order": {"agree": 1, "disagree": 0}, "mean_difference": -0.03, "mean_absolute_difference_as_percent_of_the_mean_size": 3.1, "mean_absolute_difference_in_changes_between_members_as_percent_of_their_mean_size": 51.9}, "RPBE against r²SCAN+rVV10": {"on_each_member's_sign": {"agree": 2, "disagree": 0}, "on_each_pair's_order": {"agree": 0, "disagree": 1}, "mean_difference": -1.4, "mean_absolute_difference_as_percent_of_the_mean_size": 61.6, "mean_absolute_difference_in_changes_between_members_as_percent_of_their_mean_size": 344.4}}}, {"quantity": "the saddle's energy from the gas, in eV", "methods_and_checks": ["Plane-wave PAW DFT on slabs in the DFT code, with no zero-point terms. A learned potential proposed the structures, r²SCAN+rVV10 converged them, and any other method is a single point on those. This sort of step missed our check against measurements. Against 4 measured apparent activation energies, of silanes with silica's OH and of water with Al–CH₃, with zero-point terms added, r²SCAN+rVV10 was off by 0.27 eV on average (31% of their mean size), and too low in 2. On the same structures the error was 0.26 eV (30%) in HSE06-D3(BJ), 0.28 eV (33%) in rev-vdW-DF2, 0.48 eV (56%) in RPBE. Of 5 differences over 0.3 eV between those cases, r²SCAN+rVV10 had the right sign in 3, and was off by 0.45 eV (55%) on average. One reference was measured in supercritical CO₂, and one is our slope through two measured rates. No barrier of a metal precursor, or on a nitride, was checked. As a rough test of energies, one molecule's ligand exchanges in r²SCAN+rVV10 released this share of a whole cycle's measured heat, which includes the film's condensation: 72% for Al₂O₃. RPBE has no dispersion term, so can put a state that dispersion binds, as it does a large adsorbed molecule, far too high. The methods' agreement is therefore also counted without it."], "members": [{"member": "Cp", "note": "Its own record lists a doubt. Its path was built on a form of the surface that lies above the prepared one, by 0.20 eV in r²SCAN+rVV10.", "r²SCAN+rVV10": -0.3, "HSE06-D3(BJ)": 0.45, "rev-vdW-DF2": -0.73, "RPBE": 0.4, "ωB97M-V": 0.56}, {"member": "iPr-amd", "note": "Its own record lists a doubt. Its path was built on a form of the surface that lies above the prepared one, by 0.40 eV in r²SCAN+rVV10.", "r²SCAN+rVV10": -1.14, "HSE06-D3(BJ)": -0.95, "rev-vdW-DF2": -0.98, "RPBE": -0.23, "ωB97M-V": -0.89}], "agreement": {"margin": 0.03, "all methods but RPBE": {"on_each_member's_sign": {"agree": 1, "disagree": 1}, "on_each_pair's_order": {"agree": 1, "disagree": 0}}, "all methods": {"on_each_member's_sign": {"agree": 1, "disagree": 1}, "on_each_pair's_order": {"agree": 1, "disagree": 0}}, "HSE06-D3(BJ) against r²SCAN+rVV10": {"on_each_member's_sign": {"agree": 1, "disagree": 1}, "on_each_pair's_order": {"agree": 1, "disagree": 0}, "mean_difference": 0.47, "mean_absolute_difference_as_percent_of_the_mean_size": 65.3, "mean_absolute_difference_in_changes_between_members_as_percent_of_their_mean_size": 66.7}, "rev-vdW-DF2 against r²SCAN+rVV10": {"on_each_member's_sign": {"agree": 2, "disagree": 0}, "on_each_pair's_order": {"agree": 1, "disagree": 0}, "mean_difference": -0.135, "mean_absolute_difference_as_percent_of_the_mean_size": 41.0, "mean_absolute_difference_in_changes_between_members_as_percent_of_their_mean_size": 70.2}, "ωB97M-V against r²SCAN+rVV10": {"on_each_member's_sign": {"agree": 1, "disagree": 1}, "on_each_pair's_order": {"agree": 1, "disagree": 0}, "mean_difference": 0.555, "mean_absolute_difference_as_percent_of_the_mean_size": 77.1, "mean_absolute_difference_in_changes_between_members_as_percent_of_their_mean_size": 72.6}, "RPBE against r²SCAN+rVV10": {"on_each_member's_sign": {"agree": 1, "disagree": 1}, "on_each_pair's_order": {"agree": 1, "disagree": 0}, "mean_difference": 0.805, "mean_absolute_difference_as_percent_of_the_mean_size": 111.8, "mean_absolute_difference_in_changes_between_members_as_percent_of_their_mean_size": 25.0}}}, {"quantity": "the adsorption energy, in eV", "methods_and_checks": ["Plane-wave PAW DFT on slabs in the DFT code, with no zero-point terms. A learned potential proposed the structures, r²SCAN+rVV10 converged them, and any other method is a single point on those. This sort of step missed our check against measurements. Against 4 measured apparent activation energies, of silanes with silica's OH and of water with Al–CH₃, with zero-point terms added, r²SCAN+rVV10 was off by 0.27 eV on average (31% of their mean size), and too low in 2. On the same structures the error was 0.26 eV (30%) in HSE06-D3(BJ), 0.28 eV (33%) in rev-vdW-DF2, 0.48 eV (56%) in RPBE. Of 5 differences over 0.3 eV between those cases, r²SCAN+rVV10 had the right sign in 3, and was off by 0.45 eV (55%) on average. One reference was measured in supercritical CO₂, and one is our slope through two measured rates. No barrier of a metal precursor, or on a nitride, was checked. As a rough test of energies, one molecule's ligand exchanges in r²SCAN+rVV10 released this share of a whole cycle's measured heat, which includes the film's condensation: 72% for Al₂O₃. RPBE has no dispersion term, so can put a state that dispersion binds, as it does a large adsorbed molecule, far too high. The methods' agreement is therefore also counted without it."], "members": [{"member": "Cp", "note": "Its own record lists a doubt. Its path was built on a form of the surface that lies above the prepared one, by 0.20 eV in r²SCAN+rVV10.", "r²SCAN+rVV10": -1.58, "HSE06-D3(BJ)": -1.54, "rev-vdW-DF2": -1.49, "RPBE": -0.8, "ωB97M-V": -1.47}, {"member": "iPr-amd", "note": "Its own record lists a doubt. Its path was built on a form of the surface that lies above the prepared one, by 0.40 eV in r²SCAN+rVV10.", "r²SCAN+rVV10": -1.4, "HSE06-D3(BJ)": -1.27, "rev-vdW-DF2": -1.18, "RPBE": -0.52, "ωB97M-V": -1.32}], "agreement": {"margin": 0.03, "all methods but RPBE": {"on_each_member's_sign": {"agree": 2, "disagree": 0}, "on_each_pair's_order": {"agree": 1, "disagree": 0}}, "all methods": {"on_each_member's_sign": {"agree": 2, "disagree": 0}, "on_each_pair's_order": {"agree": 1, "disagree": 0}}, "HSE06-D3(BJ) against r²SCAN+rVV10": {"on_each_member's_sign": {"agree": 2, "disagree": 0}, "on_each_pair's_order": {"agree": 1, "disagree": 0}, "mean_difference": 0.085, "mean_absolute_difference_as_percent_of_the_mean_size": 5.7, "mean_absolute_difference_in_changes_between_members_as_percent_of_their_mean_size": 50.0}, "rev-vdW-DF2 against r²SCAN+rVV10": {"on_each_member's_sign": {"agree": 2, "disagree": 0}, "on_each_pair's_order": {"agree": 1, "disagree": 0}, "mean_difference": 0.155, "mean_absolute_difference_as_percent_of_the_mean_size": 10.4, "mean_absolute_difference_in_changes_between_members_as_percent_of_their_mean_size": 72.2}, "ωB97M-V against r²SCAN+rVV10": {"on_each_member's_sign": {"agree": 2, "disagree": 0}, "on_each_pair's_order": {"agree": 1, "disagree": 0}, "mean_difference": 0.095, "mean_absolute_difference_as_percent_of_the_mean_size": 6.4, "mean_absolute_difference_in_changes_between_members_as_percent_of_their_mean_size": 16.7}, "RPBE against r²SCAN+rVV10": {"on_each_member's_sign": {"agree": 2, "disagree": 0}, "on_each_pair's_order": {"agree": 1, "disagree": 0}, "mean_difference": 0.83, "mean_absolute_difference_as_percent_of_the_mean_size": 55.7, "mean_absolute_difference_in_changes_between_members_as_percent_of_their_mean_size": 55.6}}}, {"quantity": "the reaction energy, in eV", "methods_and_checks": ["Plane-wave PAW DFT on slabs in the DFT code, with no zero-point terms. A learned potential proposed the structures, r²SCAN+rVV10 converged them, and any other method is a single point on those. This sort of step missed our check against measurements. Against 4 measured apparent activation energies, of silanes with silica's OH and of water with Al–CH₃, with zero-point terms added, r²SCAN+rVV10 was off by 0.27 eV on average (31% of their mean size), and too low in 2. On the same structures the error was 0.26 eV (30%) in HSE06-D3(BJ), 0.28 eV (33%) in rev-vdW-DF2, 0.48 eV (56%) in RPBE. Of 5 differences over 0.3 eV between those cases, r²SCAN+rVV10 had the right sign in 3, and was off by 0.45 eV (55%) on average. One reference was measured in supercritical CO₂, and one is our slope through two measured rates. No barrier of a metal precursor, or on a nitride, was checked. As a rough test of energies, one molecule's ligand exchanges in r²SCAN+rVV10 released this share of a whole cycle's measured heat, which includes the film's condensation: 72% for Al₂O₃. RPBE has no dispersion term, so can put a state that dispersion binds, as it does a large adsorbed molecule, far too high. The methods' agreement is therefore also counted without it."], "members": [{"member": "Cp", "note": "Its own record lists a doubt. Its path was built on a form of the surface that lies above the prepared one, by 0.20 eV in r²SCAN+rVV10.", "r²SCAN+rVV10": 0.55, "HSE06-D3(BJ)": 0.52, "rev-vdW-DF2": 0.54, "RPBE": 0.4, "ωB97M-V": 0.55}, {"member": "iPr-amd", "note": "Its own record lists a doubt. Its path was built on a form of the surface that lies above the prepared one, by 0.40 eV in r²SCAN+rVV10.", "r²SCAN+rVV10": 0.54, "HSE06-D3(BJ)": 0.63, "rev-vdW-DF2": 0.45, "RPBE": -0.33, "ωB97M-V": 0.63}], "agreement": {"margin": 0.03, "all methods but RPBE": {"on_each_member's_sign": {"agree": 2, "disagree": 0}, "on_each_pair's_order": {"agree": 0, "disagree": 1}}, "all methods": {"on_each_member's_sign": {"agree": 1, "disagree": 1}, "on_each_pair's_order": {"agree": 0, "disagree": 1}}, "HSE06-D3(BJ) against r²SCAN+rVV10": {"on_each_member's_sign": {"agree": 2, "disagree": 0}, "on_each_pair's_order": {"agree": 0, "disagree": 0, "too_close_to_tell": 1}, "mean_difference": 0.03, "mean_absolute_difference_as_percent_of_the_mean_size": 11.0, "mean_absolute_difference_in_changes_between_members_as_percent_of_their_mean_size": null}, "rev-vdW-DF2 against r²SCAN+rVV10": {"on_each_member's_sign": {"agree": 2, "disagree": 0}, "on_each_pair's_order": {"agree": 0, "disagree": 0, "too_close_to_tell": 1}, "mean_difference": -0.05, "mean_absolute_difference_as_percent_of_the_mean_size": 9.2, "mean_absolute_difference_in_changes_between_members_as_percent_of_their_mean_size": null}, "ωB97M-V against r²SCAN+rVV10": {"on_each_member's_sign": {"agree": 2, "disagree": 0}, "on_each_pair's_order": {"agree": 0, "disagree": 0, "too_close_to_tell": 1}, "mean_difference": 0.045, "mean_absolute_difference_as_percent_of_the_mean_size": 8.3, "mean_absolute_difference_in_changes_between_members_as_percent_of_their_mean_size": null}, "RPBE against r²SCAN+rVV10": {"on_each_member's_sign": {"agree": 1, "disagree": 1}, "on_each_pair's_order": {"agree": 0, "disagree": 0, "too_close_to_tell": 1}, "mean_difference": -0.51, "mean_absolute_difference_as_percent_of_the_mean_size": 93.6, "mean_absolute_difference_in_changes_between_members_as_percent_of_their_mean_size": null}}}]}